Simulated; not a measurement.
{"formula": "Co4Si", "space_group": "P-1", "property": "relaxed structure and formation energy", "method": {"name": "r²SCAN", "program": "dft", "known_error": "On magnetic metals in our tests, it missed measured formation enthalpies by 0.08 eV per atom and volumes by 2% on average. Its competing phases and elements may have used any of our builds. Put on one zero, their energies agreed within 0.13 meV per atom in nine of ten, but about one magnetic run in fifty ended in another state."}, "notes": ["A learned potential took the relaxation's first steps, and DFT finished it. No distortion of lower symmetry was looked for, except any that an order of spins or orbitals brings, so the crystal may be unstable against one.", "The hull is built from a list of measured and predicted phases of these elements, in the same method. Most of those were relaxed by a learned potential and then loosely by DFT, which in a few left the potential's cell as it was.", "In our tests the cohesive energies of 22 transition metals missed by 0.4 eV per atom on average, and a compound carries its elements' errors in proportion.", "The states at the Fermi level are averaged over about 0.1 eV.", "A label such as Co1 counts that element's sites, in the structure's order.", "The formation energy is relative to ferromagnetic fcc Co (lower in r²SCAN than its usual form) and diamond Si.", "Our list of phases has no other structure of this formula, so none was compared.", "r²SCAN puts the magnetic metals Cr, Fe and Co too low in energy beside many of their compounds, so one that has been made can seem unstable, most of all where that element is among its competing phases. In our tests, the formation energies of CoSb, Co₂P, Zr₂Co, HfCo₂, FeGe, FeSi and Cr₃Si lay about 0.1 to 0.2 eV per atom above measured ones, but those of Pt's alloys with Cr or Fe (CrPt₃, FePt, FePt₃ and Fe₃Pt) lay about as far below.", "r²SCAN can give a metal moments that are too large, or that the real one lacks, and can choose the wrong order."], "values": {"formation_energy_eV_per_atom": -0.119, "energy_above_hull_meV_per_atom": 73, "cohesive_energy_eV_per_atom": 4.83, "band_gap_eV": 0.0, "states_at_fermi_level_per_eV_per_atom": 0.73, "unenhanced_sommerfeld_coefficient_mJ_per_K2_per_mol_of_atoms": 1.73, "density_g_per_cm3": 8.23, "volume_Å3_per_atom": 10.64, "magnetic_order": "ferromagnetic", "kind_of_order_is_decided_in_this_method": true, "net_moment_μB_per_formula_unit": 6.16, "dimensions_of_bonding": 3, "is_polar": false, "nearest_neighbours_Å": {"Co–Co": 2.41, "Co–Si": 2.41}, "neighbours": {"Co1": "2 Si at 2.44 and 2.47 Å and 10 Co at 2.45 to 2.51 Å [anticuboctahedron]", "Co2, Co3, Co5 and Co8": "9 Co at 2.41 to 2.53 Å and 3 Si at 2.43 to 2.51 Å [anticuboctahedron]", "Co4": "8 Co at 2.41 to 2.51 Å and 4 Si (2 at 2.47, 1 at 2.49 and 1 at 2.53 Å) [anticuboctahedron]", "Co6": "3 Si (1 at 2.41, 1 at 2.42 and 1 at 2.43 Å) and 9 Co at 2.42 to 2.51 Å [anticuboctahedron]", "Co7": "2 Si at 2.41 and 2.44 Å and 10 Co at 2.43 to 2.51 Å [anticuboctahedron]", "Si1": "12 Co at 2.42 to 2.53 Å [anticuboctahedron]", "Si2": "11 Co at 2.41 to 2.49 Å and 1 Si at 2.60 Å [anticuboctahedron]"}, "lowest_mixture_of_other_formulas": [{"formula": "Co3Si", "space_group": "Fm-3m", "share_of_atoms": 0.8, "formation_energy_eV_per_atom": -0.24, "structure_is_by_analogy": true}, {"formula": "Co", "share_of_atoms": 0.2}], "energy_above_that_mixture_meV_per_atom": 73}, "structure": {"cell": {"a": 4.305, "b": 6.491, "c": 8.39, "alpha": 104.85, "beta": 90.12, "gamma": 109.36}, "sites": [["Co", "2i", 0.004, 0.349, 0.374], ["Co", "2i", 0.0875, 0.8554, 0.1241], ["Co", "2i", 0.1135, 0.5452, 0.8751], ["Co", "2i", 0.195, 0.0522, 0.6206], ["Co", "2i", 0.2192, 0.7524, 0.3776], ["Co", "2i", 0.2916, 0.2592, 0.1215], ["Co", "2i", 0.3131, 0.95, 0.8768], ["Co", "2i", 0.389, 0.4473, 0.6245], ["Si", "2i", 0.402, 0.1534, 0.3665], ["Si", "2i", 0.4874, 0.6583, 0.1281]], "relaxed_in": "r²SCAN", "before_relaxation": {"source": "a calculated one from the Alexandria database", "space_group": "P-1", "cell": {"a": 4.309, "b": 6.552, "c": 8.408, "alpha": 105.15, "beta": 90.51, "gamma": 109.13}, "sites": [["Co", "2i", 0.0068, 0.3515, 0.3723], ["Co", "2i", 0.0932, 0.8567, 0.1268], ["Co", "2i", 0.1166, 0.548, 0.878], ["Co", "2i", 0.1932, 0.0496, 0.6223], ["Co", "2i", 0.2087, 0.7511, 0.3776], ["Co", "2i", 0.2904, 0.2585, 0.1196], ["Co", "2i", 0.3119, 0.9483, 0.8758], ["Co", "2i", 0.3916, 0.4516, 0.6262], ["Si", "2i", 0.406, 0.1567, 0.3733], ["Si", "2i", 0.4893, 0.6607, 0.1341]]}}, "notes_on_the_results": {"notes": ["The relaxed crystal is itself among the listed phases, one from Alexandria."]}, "run_times": {"relaxation_and_ground_state": ["The learned potential PET-OMat, first guess at the structure, which DFT may not use (20 atoms): 7 s on 4 vCPUs (Intel Xeon).", "r²SCAN single point, 11 runs: from 31 s (20 atoms, 60 k-points, spin-polarised) to 4.2 min (20 atoms, 160 k-points, spin-polarised, light settings) on 4 vCPUs, summing to 22 min.", "r²SCAN single point, 12 runs (spin-polarised): from 32 s (20 atoms, 160 k-points, light settings) to 8.7 min (40 atoms, 252 k-points) on 16 vCPUs, summing to 18 min.", "r²SCAN single point (40 atoms, 96 k-points, spin-polarised, light settings): 4 s on one H100 GPU.", "r²SCAN relaxation, 5 runs (spin-polarised): from 46 s (20 atoms, 180 k-points, 7 steps) to 17 min (40 atoms, 108 k-points, 18 steps) on 16 vCPUs, summing to 30 min.", "r²SCAN relaxation (40 atoms, 108 k-points, spin-polarised, 8 steps): 9 s on one H100 GPU.", "r²SCAN single point, with its SCF unconverged, 14 runs (20 atoms, 160 k-points, spin-polarised, light settings): 7.8 to 56 min each on 4 vCPUs, summing to 4.8 h.", "r²SCAN single point, with its SCF unconverged, 9 runs (spin-polarised, light settings): from 4.4 min to 8.6 min (both of those: 40 atoms, 96 k-points) on 16 vCPUs, summing to 53 min.", "r²SCAN single point, 11 runs (spin-polarised, light settings): from 2.5 min (20 atoms, 160 k-points) to 11 min (40 atoms, 80 k-points) on 32 vCPUs, summing to 57 min.", "r²SCAN single point, 19 runs (spin-polarised, light settings): from 96 s (20 atoms, 160 k-points) to 6.7 min (40 atoms, 80 k-points) on one H100 GPU, summing to 71 min.", "r²SCAN single point with band energies, 3 runs (20 atoms, 480 k-points, spin-polarised): from 79 s (bands at 191 k-points) to 2.4 min (bands at 192 k-points) on 16 vCPUs, summing to 5.6 min.", "Together these used 79 vCPU-hours and 71 min of an H100."]}}